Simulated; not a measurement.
{"formula": "Na3RhF6", "space_group": "P2_1/c", "property": "relaxed structure and formation energy", "method": {"name": "r²SCAN", "program": "dft", "known_error": "On oxides and halides in our tests, it missed measured formation enthalpies by 0.07 eV per atom and volumes by 1% on average. Its competing phases and elements may have used any of our builds. Put on one zero, their energies agreed within 0.13 meV per atom in nine of ten, but about one magnetic run in fifty ended in another state."}, "notes": ["A learned potential took the relaxation's first steps, and DFT finished it. No distortion of lower symmetry was looked for, except any that an order of spins or orbitals brings, so the crystal may be unstable against one.", "The hull is built from a list of measured and predicted phases of these elements, in the same method. Most of those were relaxed by a learned potential and then loosely by DFT, which in a few left the potential's cell as it was.", "In our tests the cohesive energies of 22 transition metals missed by 0.4 eV per atom on average, and a compound carries its elements' errors in proportion.", "A label such as Na1 counts that element's sites, in the structure's order.", "The formation energy is relative to bcc Na, fcc Rh and F₂ molecules.", "In our tests on compounds of Rh, Ir, Pd, Pt or Au with oxygen or a halogen, the gap in r²SCAN was typically 30 to 50% narrower than HSE06's, which may itself be too wide."], "values": {"formation_energy_eV_per_atom": -2.582, "energy_above_hull_meV_per_atom": 0, "cohesive_energy_eV_per_atom": 3.98, "band_gap_eV": 2.77, "gap_is_direct": true, "least_direct_gap_eV": 2.77, "density_g_per_cm3": 3.8, "volume_Å3_per_atom": 12.49, "magnetic_order": "none", "dimensions_of_bonding": 3, "is_polar": false, "nearest_neighbours_Å": {"Rh–F": 1.98, "Na–F": 2.2}, "neighbours": {"Na1": "6 F (2 at 2.20, 2 at 2.26 and 2 at 2.27 Å) [NaF₆ octahedron, angles 84 to 96°]", "Na2": "8 F at 2.28 to 2.97 Å [1 more F at 3.40 Å]", "Rh": "6 F (2 at 1.98 and 4 at 1.99 Å) [RhF₆ octahedron]", "F1": "1 Rh at 1.98 Å and 4 Na (2 at 2.20 to 2.29 and 2 at 2.61 to 2.75 Å)", "F2": "1 Rh at 1.99 Å and 4 Na (3 at 2.26 to 2.50 and 1 at 2.97 Å)", "F3": "1 Rh at 1.99 Å and 3 Na (1 at 2.27, 1 at 2.28 and 1 at 2.31 Å)"}, "shortest_distances_of_other_pairs_Å": {"Na–Na": 3.16, "Na–Rh": 3.22}, "lowest_mixture_of_other_formulas": [{"formula": "NaRhF4", "space_group": "P2_1/c", "share_of_atoms": 0.6, "formation_energy_eV_per_atom": -2.243, "structure_is_by_analogy": true}, {"formula": "NaF", "space_group": "Fm-3m", "share_of_atoms": 0.4, "formation_energy_eV_per_atom": -2.951, "structure_is_from": "the Materials Project"}], "energy_above_that_mixture_meV_per_atom": -55}, "structure": {"cell": {"a": 5.475, "b": 5.764, "c": 9.57, "beta": 124.2}, "sites": [["Na", "2a", 0, 0, 0], ["Na", "4e", 0.2222, 0.066, 0.7436], ["Rh", "2d", 0.5, 0, 0.5], ["F", "4e", 0.1478, 0.1808, 0.4431], ["F", "4e", 0.2526, 0.7151, 0.4241], ["F", "4e", 0.3956, 0.0611, 0.2682]], "relaxed_in": "r²SCAN", "before_relaxation": {"source": "a guess, made by putting other elements into another crystal's structure, and relaxing or resizing it with learned potentials", "space_group": "P2_1/c", "cell": {"a": 5.495, "b": 5.752, "c": 9.61, "beta": 124.27}, "sites": [["Na", "2a", 0, 0, 0], ["Na", "4e", 0.2203, 0.0623, 0.7399], ["Rh", "2d", 0.5, 0, 0.5], ["F", "4e", 0.1501, 0.1811, 0.4464], ["F", "4e", 0.2465, 0.7167, 0.4193], ["F", "4e", 0.3994, 0.0705, 0.2701]]}}, "notes_on_the_results": {"notes": ["Through its 6 F, Na1 shares faces with 2 Na, edges with 4 Na, and corners with 2 Na (Na–F–Na 115°) and 6 Rh. Through its 8 F, Na2 shares faces with 1 Na and 1 Rh, edges with 6 Na and 2 Rh, and corners with 7 Na and 1 Rh. Through its 6 F, Rh shares faces with 2 Na, edges with 4 Na, and corners with 8 Na.", "Another structure of this formula, one from OQMD in space group C2/m, lies 18 meV per atom above the crystal.", "The relaxed crystal is itself among the listed phases, one built by analogy with a form of Na₃FeF₆.", "No moments survive from a start with parallel spins.", "The band gap is direct, at Γ."]}, "run_times": {"relaxation_and_ground_state": ["The learned potential PET-MAD, first guess at the structure, which DFT may not use (20 atoms): 10 s on 4 vCPUs (Intel Xeon).", "r²SCAN single point (20 atoms, 36 k-points, spin-polarised): 41 s on 4 vCPUs (Intel Xeon).", "r²SCAN single point (20 atoms, 150 k-points): 10 s on 16 vCPUs (Intel Xeon).", "r²SCAN relaxation (20 atoms, 36 k-points, 5 steps): 8 s on 16 vCPUs (Intel Xeon).", "r²SCAN single point with band energies (20 atoms, 36 k-points, bands at 91 k-points): 11 s on 16 vCPUs (Intel Xeon).", "r²SCAN single point with band energies (20 atoms, 36 k-points, bands at 10 k-points): 31 s on 4 vCPUs (Intel Xeon).", "Together these used 13 vCPU-minutes."]}}